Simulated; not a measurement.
{"formula": "Pd5In", "space_group": "P-62m", "property": "relaxed structure and formation energy", "method": {"name": "r²SCAN", "program": "dft", "known_error": "On alloys and other crystals with few anions or none in our tests, it missed measured formation enthalpies by 0.05 eV per atom and volumes by 1.5% on average. Its competing phases and elements may have used one too. Put on one zero, their energies agreed within 0.13 meV per atom in nine of ten, but about one magnetic run in fifty ended in another state."}, "notes": ["A learned potential took the relaxation's first steps, and DFT finished it. No distortion of lower symmetry was looked for, except any that an order of spins or orbitals brings, so the crystal may be unstable against one.", "The hull is built from a list of measured and predicted phases of these elements, in the same method. Most of those were relaxed by a learned potential and then loosely by DFT, which in a few left the potential's cell as it was.", "In our tests the cohesive energies of 22 transition metals missed by 0.4 eV per atom on average, and a compound carries its elements' errors in proportion.", "The states at the Fermi level are averaged over about 0.1 eV.", "A label such as Pd1 counts that element's sites, in the structure's order.", "The formation energy is relative to fcc Pd (ferromagnetic in r²SCAN, unlike the real metal; the moments lower it by about 10 meV per atom) and tetragonal In."], "structure": {"cell": {"a": 4.842, "c": 4.616}, "sites": [["Pd", "2c", "1/3", "2/3", 0], ["Pd", "3g", 0.3377, 0, 0.5], ["In", "1a", 0, 0, 0]], "relaxed_in": "r²SCAN", "before_relaxation": {"source": "a calculated one, made by putting other elements into a structure from the Materials Project or the Crystallography Open Database and relaxing it with the learned potential PET-OMat", "space_group": "P-62m", "cell": {"a": 4.889, "c": 4.663}, "sites": [["Pd", "2c", "1/3", "2/3", 0], ["Pd", "3g", 0.3387, 0, 0.5], ["In", "1a", 0, 0, 0]]}}, "values": {"formation_energy_eV_per_atom": -0.333, "energy_above_hull_meV_per_atom": 12, "cohesive_energy_eV_per_atom": 4.15, "band_gap_eV": 0.0, "states_at_fermi_level_per_eV_per_atom": 0.68, "unenhanced_sommerfeld_coefficient_mJ_per_K2_per_mol_of_atoms": 1.59, "density_g_per_cm3": 11.46, "volume_Å3_per_atom": 15.62, "magnetic_order": "none", "dimensions_of_bonding": 3, "is_polar": false, "nearest_neighbours_Å": {"Pd–Pd": 2.78, "Pd–In": 2.8}, "neighbours": {"Pd1": "9 Pd (3 at 2.80 and 6 at 2.81 Å) and 3 In at 2.80 Å [anticuboctahedron]", "Pd2": "10 Pd (4 at 2.78, 4 at 2.81 and 2 at 2.83 Å) and 2 In at 2.83 Å [anticuboctahedron]", "In": "12 Pd (6 at 2.80 and 6 at 2.83 Å) [anticuboctahedron]"}, "lowest_mixture_of_other_formulas": [{"formula": "Pd4In", "space_group": "I4/m", "share_of_atoms": 0.625, "formation_energy_eV_per_atom": -0.414, "structure_is_from": "our own calculations"}, {"formula": "Pd8In", "space_group": "I4/mmm", "share_of_atoms": 0.375, "formation_energy_eV_per_atom": -0.231, "structure_is_from": "Alexandria"}], "energy_above_that_mixture_meV_per_atom": 12}, "notes_on_the_results": {"notes": ["Another structure of this formula, one from Alexandria in space group Cmmm, lies 9 meV per atom below the crystal. That structure has a formation energy of −0.342 eV per atom and 15.6 Å³ per atom, and is listed with 6 atoms in its primitive cell. On its own mesh of k-points, that structure's gap is zero in r²SCAN.", "No lower state came from starting with parallel spins."]}, "run_times": {"relaxation_and_ground_state": ["The learned potential PET-MAD, first guess at the structure, which DFT may not use (6 atoms): 13 s on 4 vCPUs (AMD EPYC).", "r²SCAN single point, 5 runs (6 atoms): from 7 s (5×5×5 k-mesh, spin-polarised) to 12 s (1,100 k-points) on 4 vCPUs (AMD EPYC), summing to 48 s.", "r²SCAN relaxation (6 atoms, 8×8×8 k-mesh, 6 steps): 12 s on 4 vCPUs (AMD EPYC).", "r²SCAN single point with band energies (6 atoms, 576 k-points, bands at 200 k-points): 17 s on 4 vCPUs (AMD EPYC).", "Together these used 6.0 vCPU-minutes."]}}